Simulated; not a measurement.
{"formula": "Sc5TiAl4", "space_group": "P4/mmm", "property": "magnetic ground state among collinear orders", "method": {"name": "r²SCAN", "program": "dft", "known_error": "On metals with no moment on V to Ni or in an f shell in our tests, it told rightly whether a magnet has a net moment or is an antiferromagnet in 4 of 7, gave moments to 7 of 18 that have no magnetic order, and made weak magnets' moments several times too large. Its competing phases and elements may have used any of our builds. Put on one zero, their energies agreed within 0.13 meV per atom in nine of ten, but about one magnetic run in fifty ended in another state."}, "notes": ["The moments are spins alone, and a site's is that within a sphere whose radius is about 0.4 of its atom's shortest bond."], "caution": "Some of these results are doubtful; see the notes after them.", "structure": {"cell": {"a": 3.36, "c": 17.388}, "sites": [["Sc", "1a", 0, 0, 0], ["Sc", "2g", 0, 0, 0.1953], ["Sc", "2g", 0, 0, 0.3929], ["Ti", "1d", 0.5, 0.5, 0.5], ["Al", "2h", 0.5, 0.5, 0.0975], ["Al", "2h", 0.5, 0.5, 0.2948]], "relaxed_in": "r²SCAN", "starting_structure": "a calculated one from the Alexandria database"}, "values": {"magnetic_order": "antiferromagnetic", "kind_of_order_is_decided_in_this_method": true, "net_moment_μB_per_formula_unit": 0.0, "site_moments_μB": {"Ti": [1.24, -1.24]}, "list_of_orders": [{"order": "the ground state's order (spins opposed in all of the Ti–Ti pairs at 3.34 Å and none at 17.52 Å)", "energy_meV_per_magnetic_atom": -189}, {"order": "spins opposed in all of the Ti–Ti pairs at 3.34 Å and all at 17.52 Å", "energy_meV_per_magnetic_atom": -187}, {"order": "spins opposed in half of the Ti–Ti pairs at 3.34 Å and all at 17.52 Å (0.9 μB on Ti)", "energy_meV_per_magnetic_atom": -75}, {"order": "spins opposed in half of the Ti–Ti pairs at 3.34 Å and none at 17.52 Å (0.9 μB on Ti)", "energy_meV_per_magnetic_atom": -71}, {"order": "no moments", "energy_meV_per_magnetic_atom": 0}]}, "ground_state": {"method": "r²SCAN", "program": "dft", "energy_above_hull_meV_per_atom": 40}, "notes_on_the_results": {"notes": ["By their coarse meshes of k-points, the list's energies can be several meV off.", "Spins are opposed in all of the Ti–Ti pairs at 3.36 Å and in none at 4.75 Å. The spins form alternating (110) layers, 2.4 Å apart. Only some starts reach its moments, and DFT often gives such a metal moments that the real one lacks, so this one's may not be real.", "This is the lowest state found from nine collinear starts. The list's distances and energies, per Ti, are from rougher runs with fewer k-points, on the structure to which parallel spins first relaxed. With the two compared states relaxed and with the full k-points, this state lies 151 meV per Ti below parallel spins. The list leaves out further states, from −2.1 up.", "Parallel spins gain 36 meV per Ti over the state without moments, to which they first led, when they are relaxed from the opposed order's symmetrised structure and larger moments. That shifts atoms by up to 0.05 Å, and the gain includes any tilts or other moves that come with it. The comparison of the orders is with that state."]}}